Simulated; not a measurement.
{"series": "On surfaces of HfO₂ that end in a halide, a metal atom takes 3 acac in exchange for the surface's halide", "what_changes": "the face or the site", "about": "These values are gathered from the members' own records, and the series may have further members that aren't given here. A pair of members is compared in the methods that have both. The methods disagree on it if two put it in opposite orders, each by more than any stated margin, and it's otherwise too close to tell if one is within that margin. Signs are counted likewise. A percentage is null where the mean size is within the margin. Agreement between methods doesn't show that they're right.", "quantities": [{"quantity": "the energy to take up the last ligand from its acid, in eV", "methods_and_checks": ["A model of a step in thermal atomic layer etching. Materials and reagents are varied systematically, so this pair needn't be a known or workable etch. Each value is the energy of its equation's right side less the left, so a large positive one is a very unfavourable step. What isn't in square brackets is a gas. Each gas is the one written molecule, though some would condense or form dimers, as those of Al and Ga do strongly. Plane-wave PAW DFT, with no zero-point terms. Learned potentials proposed the structures, r²SCAN+rVV10 converged them, and any other method is a single point on those. RPBE has no dispersion term, so can put a state that dispersion binds, as it does a large adsorbed molecule, far too high. This sort missed our check against the temperatures at which chlorosilanes and TiCl₄ begin to etch fluoride powders, which tests only an order. Over 17 cases, the energy of an atom's whole removal from one flat face in r²SCAN+rVV10 put 28 of 38 like pairs (74%) in the measured order, where the mark was 75% and chance gives 50%. Those cases rest on seven slabs, and no other ligand or sort of surface was tested. With two or more ligands on the atom, one search alone can miss a far lower form. "], "members": [{"member": "amorphous HfO₂ with 6.7 F per nm²", "note": "[Hf with 2 acac] + Hacac → [Hf with 3 acac] + HF. It starts from a rebuilt surface, 0.21 eV below the prepared one in r²SCAN+rVV10, in which the Hf atom has 5 F and 1 O as neighbours. An O and an F beside that atom have traded sites. With 3 acac, 1 of the surface's own O has changed site. That state's energy includes this, on which the methods can differ much. acac is acetylacetonate. The whole face can rebuild to a lower form. Its own record lists a doubt.", "r²SCAN+rVV10": -0.26, "HSE06-D3(BJ)": -0.41, "rev-vdW-DF2": -0.17, "RPBE": 0.83, "ωB97M-V": -0.41}, {"member": "chlorinated monoclinic HfO₂(-111), with 9.2 Cl per nm²", "note": "[Hf with 2 acac] + Hacac → [Hf with 3 acac] + HCl. It starts from a rebuilt surface, 0.76 eV below the prepared one in r²SCAN+rVV10, in which the Hf atom has already come out onto the surface, 3.2 Å from its site, and has 5 Cl and 1 O as neighbours. Some O and Cl have also changed sites. With 2 acac, 1 of the surface's own O has changed site. That state's energy includes this, on which the methods can differ much. With 2 acac, the Hf atom has moved 2.2 Å from its place in the rebuilt surface. With 3 acac, 1 of the surface's own O has changed site. That state's energy includes this, on which the methods can differ much. With 3 acac, the Hf atom has moved 2.1 Å from its place in the rebuilt surface. acac is acetylacetonate. Its own record lists a doubt.", "r²SCAN+rVV10": -0.09, "HSE06-D3(BJ)": 0.07, "ωB97M-V": -0.22}, {"member": "fluorinated monoclinic HfO₂(-111), with 18.3 F per nm²", "note": "[Hf with 2 acac] + Hacac → [Hf with 3 acac] + HF. It starts from a rebuilt surface, 1.19 eV below the prepared one in r²SCAN+rVV10, in which the Hf atom has already come out onto the surface, 6.3 Å from its site, and has 6 F as neighbours. An O and an F have also traded sites 8 Å from that atom, which gives 0.2 eV of that gain. With 2 acac, 1 of the surface's own O has changed site. That state's energy includes this, on which the methods can differ much. With 3 acac, 1 of the surface's own O has changed site. That state's energy includes this, on which the methods can differ much. With 3 acac, the Hf atom has moved 6.4 Å from its place in the rebuilt surface. acac is acetylacetonate. The whole face can rebuild to a lower form. Its own record lists a doubt.", "r²SCAN+rVV10": 0.01, "HSE06-D3(BJ)": -0.06, "rev-vdW-DF2": 0.11, "RPBE": 1.06, "ωB97M-V": -0.14}]}, {"quantity": "the energy for the atom to leave with its ligands, in eV", "methods_and_checks": ["A model of a step in thermal atomic layer etching. Materials and reagents are varied systematically, so this pair needn't be a known or workable etch. Each value is the energy of its equation's right side less the left, so a large positive one is a very unfavourable step. What isn't in square brackets is a gas. Each gas is the one written molecule, though some would condense or form dimers, as those of Al and Ga do strongly. Plane-wave PAW DFT, with no zero-point terms. Learned potentials proposed the structures, r²SCAN+rVV10 converged them, and any other method is a single point on those. RPBE has no dispersion term, so can put a state that dispersion binds, as it does a large adsorbed molecule, far too high. This sort missed our check against the temperatures at which chlorosilanes and TiCl₄ begin to etch fluoride powders, which tests only an order. Over 17 cases, the energy of an atom's whole removal from one flat face in r²SCAN+rVV10 put 28 of 38 like pairs (74%) in the measured order, where the mark was 75% and chance gives 50%. Those cases rest on seven slabs, and no other ligand or sort of surface was tested. With two or more ligands on the atom, one search alone can miss a far lower form. "], "members": [{"member": "amorphous HfO₂ with 6.7 F per nm²", "note": "[Hf with 3 acac] → [vacancy] + HfF(acac)₃. It starts from a rebuilt surface, 0.21 eV below the prepared one in r²SCAN+rVV10, in which the Hf atom has 5 F and 1 O as neighbours. An O and an F beside that atom have traded sites. With 3 acac, 1 of the surface's own O has changed site. That state's energy includes this, on which the methods can differ much. Around the vacancy, 1 of the surface's own O has changed site. That state's energy includes this, on which the methods can differ much. The whole face can rebuild to a lower form. Its own record lists a doubt.", "r²SCAN+rVV10": 5.12, "HSE06-D3(BJ)": 5.22, "rev-vdW-DF2": 4.17, "RPBE": 0.57, "ωB97M-V": 5.49}, {"member": "chlorinated monoclinic HfO₂(-111), with 9.2 Cl per nm²", "note": "[Hf with 3 acac] → [vacancy] + HfCl(acac)₃. It starts from a rebuilt surface, 0.76 eV below the prepared one in r²SCAN+rVV10, in which the Hf atom has already come out onto the surface, 3.2 Å from its site, and has 5 Cl and 1 O as neighbours. Some O and Cl have also changed sites. With 3 acac, 1 of the surface's own O has changed site. That state's energy includes this, on which the methods can differ much. With 3 acac, the Hf atom has moved 2.1 Å from its place in the rebuilt surface. Around the vacancy, 1 of the surface's own O has changed site. That state's energy includes this, on which the methods can differ much. Its own record lists a doubt.", "r²SCAN+rVV10": 2.16, "HSE06-D3(BJ)": 2.43, "rev-vdW-DF2": 1.55, "ωB97M-V": 2.53}, {"member": "fluorinated monoclinic HfO₂(-111), with 18.3 F per nm²", "note": "[Hf with 3 acac] → [vacancy] + HfF(acac)₃. It starts from a rebuilt surface, 1.19 eV below the prepared one in r²SCAN+rVV10, in which the Hf atom has already come out onto the surface, 6.3 Å from its site, and has 6 F as neighbours. An O and an F have also traded sites 8 Å from that atom, which gives 0.2 eV of that gain. With 3 acac, 1 of the surface's own O has changed site. That state's energy includes this, on which the methods can differ much. With 3 acac, the Hf atom has moved 6.4 Å from its place in the rebuilt surface. The whole face can rebuild to a lower form. Its own record lists a doubt.", "r²SCAN+rVV10": 4.14, "HSE06-D3(BJ)": 4.19, "rev-vdW-DF2": 3.26, "RPBE": -0.09, "ωB97M-V": 4.32}]}, {"quantity": "the energy of the whole removal from this site, in eV", "methods_and_checks": ["A model of a step in thermal atomic layer etching. Materials and reagents are varied systematically, so this pair needn't be a known or workable etch. Each value is the energy of its equation's right side less the left, so a large positive one is a very unfavourable step. What isn't in square brackets is a gas. Each gas is the one written molecule, though some would condense or form dimers, as those of Al and Ga do strongly. Plane-wave PAW DFT, with no zero-point terms. Learned potentials proposed the structures, r²SCAN+rVV10 converged them, and any other method is a single point on those. RPBE has no dispersion term, so can put a state that dispersion binds, as it does a large adsorbed molecule, far too high. This sort missed our check against the temperatures at which chlorosilanes and TiCl₄ begin to etch fluoride powders, which tests only an order. Over 17 cases, the energy of an atom's whole removal from one flat face in r²SCAN+rVV10 put 28 of 38 like pairs (74%) in the measured order, where the mark was 75% and chance gives 50%. Those cases rest on seven slabs, and no other ligand or sort of surface was tested. With two or more ligands on the atom, one search alone can miss a far lower form. "], "members": [{"member": "amorphous HfO₂ with 6.7 F per nm²", "note": "[surface] + 3 Hacac → [vacancy] + HfF(acac)₃ + 3 HF. It starts from a rebuilt surface, 0.21 eV below the prepared one in r²SCAN+rVV10, in which the Hf atom has 5 F and 1 O as neighbours. An O and an F beside that atom have traded sites. Around the vacancy, 1 of the surface's own O has changed site. That state's energy includes this, on which the methods can differ much. The whole face can rebuild to a lower form. Its own record lists a doubt.", "r²SCAN+rVV10": 4.21, "HSE06-D3(BJ)": 4.03, "rev-vdW-DF2": 3.64, "RPBE": 2.95, "ωB97M-V": 4.1}, {"member": "chlorinated monoclinic HfO₂(-111), with 9.2 Cl per nm²", "note": "[surface] + 3 Hacac → [vacancy] + HfCl(acac)₃ + 3 HCl. It starts from a rebuilt surface, 0.76 eV below the prepared one in r²SCAN+rVV10, in which the Hf atom has already come out onto the surface, 3.2 Å from its site, and has 5 Cl and 1 O as neighbours. Some O and Cl have also changed sites. Around the vacancy, 1 of the surface's own O has changed site. That state's energy includes this, on which the methods can differ much. Its own record lists a doubt.", "r²SCAN+rVV10": 1.37, "HSE06-D3(BJ)": 1.86, "rev-vdW-DF2": 1.2, "ωB97M-V": 1.32}, {"member": "fluorinated monoclinic HfO₂(-111), with 18.3 F per nm²", "note": "[surface] + 3 Hacac → [vacancy] + HfF(acac)₃ + 3 HF. It starts from a rebuilt surface, 1.19 eV below the prepared one in r²SCAN+rVV10, in which the Hf atom has already come out onto the surface, 6.3 Å from its site, and has 6 F as neighbours. An O and an F have also traded sites 8 Å from that atom, which gives 0.2 eV of that gain. The whole face can rebuild to a lower form. Its own record lists a doubt.", "r²SCAN+rVV10": 2.46, "HSE06-D3(BJ)": 2.35, "rev-vdW-DF2": 2.2, "RPBE": 2.0, "ωB97M-V": 2.3}]}, {"quantity": "the energy to take up the last ligand from another reagent, in eV", "methods_and_checks": ["A model of a step in thermal atomic layer etching. Materials and reagents are varied systematically, so this pair needn't be a known or workable etch. Each value is the energy of its equation's right side less the left, so a large positive one is a very unfavourable step. What isn't in square brackets is a gas. Each gas is the one written molecule, though some would condense or form dimers, as those of Al and Ga do strongly. Plane-wave PAW DFT, with no zero-point terms. Learned potentials proposed the structures, r²SCAN+rVV10 converged them, and any other method is a single point on those. RPBE has no dispersion term, so can put a state that dispersion binds, as it does a large adsorbed molecule, far too high. This sort missed our check against the temperatures at which chlorosilanes and TiCl₄ begin to etch fluoride powders, which tests only an order. Over 17 cases, the energy of an atom's whole removal from one flat face in r²SCAN+rVV10 put 28 of 38 like pairs (74%) in the measured order, where the mark was 75% and chance gives 50%. Those cases rest on seven slabs, and no other ligand or sort of surface was tested. With two or more ligands on the atom, one search alone can miss a far lower form. "], "members": [{"member": "amorphous HfO₂ with 6.7 F per nm²", "note": "[Hf with 2 acac] + Sn(acac)₂ → [Hf with 3 acac] + SnF(acac). It starts from a rebuilt surface, 0.21 eV below the prepared one in r²SCAN+rVV10, in which the Hf atom has 5 F and 1 O as neighbours. An O and an F beside that atom have traded sites. With 3 acac, 1 of the surface's own O has changed site. That state's energy includes this, on which the methods can differ much. The whole face can rebuild to a lower form. Its own record lists a doubt.", "r²SCAN+rVV10": -0.48, "HSE06-D3(BJ)": -0.64, "rev-vdW-DF2": -0.44, "RPBE": 0.26, "ωB97M-V": -0.56}, {"member": "fluorinated monoclinic HfO₂(-111), with 18.3 F per nm²", "note": "[Hf with 2 acac] + Sn(acac)₂ → [Hf with 3 acac] + SnF(acac). It starts from a rebuilt surface, 1.19 eV below the prepared one in r²SCAN+rVV10, in which the Hf atom has already come out onto the surface, 6.3 Å from its site, and has 6 F as neighbours. An O and an F have also traded sites 8 Å from that atom, which gives 0.2 eV of that gain. With 2 acac, 1 of the surface's own O has changed site. That state's energy includes this, on which the methods can differ much. With 3 acac, 1 of the surface's own O has changed site. That state's energy includes this, on which the methods can differ much. With 3 acac, the Hf atom has moved 6.4 Å from its place in the rebuilt surface. The whole face can rebuild to a lower form. Its own record lists a doubt.", "r²SCAN+rVV10": -0.21, "HSE06-D3(BJ)": -0.29, "rev-vdW-DF2": -0.16, "RPBE": 0.49, "ωB97M-V": -0.29}], "agreement": {"margin": 0.03, "all methods but RPBE": {"on_each_member's_sign": {"agree": 2, "disagree": 0}, "on_each_pair's_order": {"agree": 1, "disagree": 0}}, "all methods": {"on_each_member's_sign": {"agree": 0, "disagree": 2}, "on_each_pair's_order": {"agree": 1, "disagree": 0}}, "HSE06-D3(BJ) against r²SCAN+rVV10": {"on_each_member's_sign": {"agree": 2, "disagree": 0}, "on_each_pair's_order": {"agree": 1, "disagree": 0}, "mean_difference": -0.12, "mean_absolute_difference_as_percent_of_the_mean_size": 34.8, "mean_absolute_difference_in_changes_between_members_as_percent_of_their_mean_size": 29.6}, "rev-vdW-DF2 against r²SCAN+rVV10": {"on_each_member's_sign": {"agree": 2, "disagree": 0}, "on_each_pair's_order": {"agree": 1, "disagree": 0}, "mean_difference": 0.045, "mean_absolute_difference_as_percent_of_the_mean_size": 13.0, "mean_absolute_difference_in_changes_between_members_as_percent_of_their_mean_size": 3.7}, "ωB97M-V against r²SCAN+rVV10": {"on_each_member's_sign": {"agree": 2, "disagree": 0}, "on_each_pair's_order": {"agree": 1, "disagree": 0}, "mean_difference": -0.08, "mean_absolute_difference_as_percent_of_the_mean_size": 23.2, "mean_absolute_difference_in_changes_between_members_as_percent_of_their_mean_size": 0.0}, "RPBE against r²SCAN+rVV10": {"on_each_member's_sign": {"agree": 0, "disagree": 2}, "on_each_pair's_order": {"agree": 1, "disagree": 0}, "mean_difference": 0.72, "mean_absolute_difference_as_percent_of_the_mean_size": 208.7, "mean_absolute_difference_in_changes_between_members_as_percent_of_their_mean_size": 14.8}}}, {"quantity": "the energy of the whole removal from this site by that reagent, in eV", "methods_and_checks": ["A model of a step in thermal atomic layer etching. Materials and reagents are varied systematically, so this pair needn't be a known or workable etch. Each value is the energy of its equation's right side less the left, so a large positive one is a very unfavourable step. What isn't in square brackets is a gas. Each gas is the one written molecule, though some would condense or form dimers, as those of Al and Ga do strongly. Plane-wave PAW DFT, with no zero-point terms. Learned potentials proposed the structures, r²SCAN+rVV10 converged them, and any other method is a single point on those. RPBE has no dispersion term, so can put a state that dispersion binds, as it does a large adsorbed molecule, far too high. This sort missed our check against the temperatures at which chlorosilanes and TiCl₄ begin to etch fluoride powders, which tests only an order. Over 17 cases, the energy of an atom's whole removal from one flat face in r²SCAN+rVV10 put 28 of 38 like pairs (74%) in the measured order, where the mark was 75% and chance gives 50%. Those cases rest on seven slabs, and no other ligand or sort of surface was tested. With two or more ligands on the atom, one search alone can miss a far lower form. "], "members": [{"member": "amorphous HfO₂ with 6.7 F per nm²", "note": "[surface] + 3 Sn(acac)₂ → [vacancy] + HfF(acac)₃ + 3 SnF(acac). It starts from a rebuilt surface, 0.21 eV below the prepared one in r²SCAN+rVV10, in which the Hf atom has 5 F and 1 O as neighbours. An O and an F beside that atom have traded sites. Around the vacancy, 1 of the surface's own O has changed site. That state's energy includes this, on which the methods can differ much. The whole face can rebuild to a lower form. Its own record lists a doubt.", "r²SCAN+rVV10": 3.53, "HSE06-D3(BJ)": 3.34, "rev-vdW-DF2": 2.86, "RPBE": 1.25, "ωB97M-V": 3.66}, {"member": "fluorinated monoclinic HfO₂(-111), with 18.3 F per nm²", "note": "[surface] + 3 Sn(acac)₂ → [vacancy] + HfF(acac)₃ + 3 SnF(acac). It starts from a rebuilt surface, 1.19 eV below the prepared one in r²SCAN+rVV10, in which the Hf atom has already come out onto the surface, 6.3 Å from its site, and has 6 F as neighbours. An O and an F have also traded sites 8 Å from that atom, which gives 0.2 eV of that gain. The whole face can rebuild to a lower form. Its own record lists a doubt.", "r²SCAN+rVV10": 1.78, "HSE06-D3(BJ)": 1.66, "rev-vdW-DF2": 1.41, "RPBE": 0.3, "ωB97M-V": 1.86}], "agreement": {"margin": 0.03, "all methods but RPBE": {"on_each_member's_sign": {"agree": 2, "disagree": 0}, "on_each_pair's_order": {"agree": 1, "disagree": 0}}, "all methods": {"on_each_member's_sign": {"agree": 2, "disagree": 0}, "on_each_pair's_order": {"agree": 1, "disagree": 0}}, "HSE06-D3(BJ) against r²SCAN+rVV10": {"on_each_member's_sign": {"agree": 2, "disagree": 0}, "on_each_pair's_order": {"agree": 1, "disagree": 0}, "mean_difference": -0.155, "mean_absolute_difference_as_percent_of_the_mean_size": 5.8, "mean_absolute_difference_in_changes_between_members_as_percent_of_their_mean_size": 4.0}, "rev-vdW-DF2 against r²SCAN+rVV10": {"on_each_member's_sign": {"agree": 2, "disagree": 0}, "on_each_pair's_order": {"agree": 1, "disagree": 0}, "mean_difference": -0.52, "mean_absolute_difference_as_percent_of_the_mean_size": 19.6, "mean_absolute_difference_in_changes_between_members_as_percent_of_their_mean_size": 17.1}, "ωB97M-V against r²SCAN+rVV10": {"on_each_member's_sign": {"agree": 2, "disagree": 0}, "on_each_pair's_order": {"agree": 1, "disagree": 0}, "mean_difference": 0.105, "mean_absolute_difference_as_percent_of_the_mean_size": 4.0, "mean_absolute_difference_in_changes_between_members_as_percent_of_their_mean_size": 2.9}, "RPBE against r²SCAN+rVV10": {"on_each_member's_sign": {"agree": 2, "disagree": 0}, "on_each_pair's_order": {"agree": 1, "disagree": 0}, "mean_difference": -1.88, "mean_absolute_difference_as_percent_of_the_mean_size": 70.8, "mean_absolute_difference_in_changes_between_members_as_percent_of_their_mean_size": 45.7}}}]}